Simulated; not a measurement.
{"formula": "RbMnSbTe3", "space_group": "P2_1/m", "property": "effective masses", "method": {"name": "r²SCAN+rVV10 without spin–orbit coupling or phonons, as the bare bands' conductivity masses, averaged over each edge's carriers at 300 K", "program": "The DFT code and BoltzTraP2 26.3.1", "known_error": "We have no test on magnets, whose masses depend strongly on the functional."}, "notes": ["A carrier's mass is the harmonic mean over directions.", "The distance to the next band is the least at one k-point, among the states within 0.1 eV of the edge.", "Spin–orbit coupling on its heavy atoms can change the masses markedly.", "The moments are held in their order, which a real crystal may have lost at 300 K. Another order, even of nearly the same energy, can halve or double a heavy mass.", "The remaining notes are on the crystal's structure and ground state.", "Without a U, the gap in r²SCAN+rVV10 of a compound with moments on an open d shell can be several times too narrow.", "With spin–orbit coupling a gap in r²SCAN+rVV10 is usually too narrow, so it needn't be nearer the real one than the gap without.", "r²SCAN+rVV10 can choose the wrong magnetic order, or give one to a crystal that really has none."], "caution": "The crystal's structure or ground state is in some doubt; see the notes after the results.", "values": {"electron_mass_mₑ": 0.38, "electron_masses_by_direction_mₑ": {"along b": 0.16, "at 14° from the normal to the bc plane": 0.72, "at 14° from c": 2.8}, "electron_density_of_states_mass_mₑ": 0.56, "effective_density_of_conduction_states_at_300_K_per_cm3": 1e+19, "distance_to_the_next_conduction_band_of_its_spin_eV": 0.05, "hole_mass_mₑ": 0.74, "hole_masses_by_direction_mₑ": {"along b": 0.32, "at 4° from the normal to the bc plane": 1.4, "at 4° from c": 5.4}, "hole_density_of_states_mass_mₑ": 1.7, "effective_density_of_valence_states_at_300_K_per_cm3": 5.4e+19, "distance_to_the_next_valence_band_of_its_spin_eV": 0.0}, "structure": {"cell": {"a": 9.902, "b": 4.432, "c": 10.419, "beta": 107.74}, "sites": [["Rb", "2e", 0.2007, 0.25, 0.242], ["Mn", "2e", 0.0774, 0.25, 0.6017], ["Sb", "2e", 0.6675, 0.25, 0.126], ["Te", "2e", 0.1181, 0.25, 0.8728], ["Te", "2e", 0.54, 0.25, 0.8395], ["Te", "2e", 0.7954, 0.25, 0.468]], "relaxed_in": "r²SCAN+rVV10", "starting_structure": "a calculated one from the Alexandria database"}, "ground_state": {"method": "r²SCAN+rVV10", "program": "dft", "energy_above_hull_meV_per_atom": 11, "magnetic_order": "antiferromagnetic"}, "notes_on_the_results": {"notes": ["The magnetic cell is twice as large as the crystal's primitive cell. That folds the bands, so the next band can be the same one, brought from another wavevector.", "The remaining notes are on the crystal's structure and ground state.", "The ground state's band edges weren't searched for again with spin–orbit coupling, so its gap with that may be too wide."]}, "run_times": {"this_property": ["r²SCAN+rVV10 single point with band energies, 6 runs (24 atoms, 56 k-points, spin-polarised): from 43 s (bands at 23 k-points) to 2.5 min (bands at 320 k-points) on 16 vCPUs (AMD EPYC), summing to 12 min.", "BoltzTraP2, band interpolation and Boltzmann transport (24 atoms, 16 bands, 633 irreducible k-points): 15 s on 4 vCPUs (Intel Xeon).", "Together these used 3.1 vCPU-hours."]}}